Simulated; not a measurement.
{"formula": "HfS2", "space_group": "P2_1/m", "property": "Seebeck coefficient against doping and temperature", "of": {"carriers": "holes"}, "method": {"name": "Boltzmann equation at a constant relaxation time, on r²SCAN's bands with spin–orbit coupling", "program": "The DFT code and BoltzTraP2 26.3.1", "known_error": "In our only tests with gaps over 1 eV in r²SCAN, on three oxides and TiCoSb, whose gaps reach 2.2 eV, it fell short of all 14 measured coefficients, typically by a third."}, "notes": ["BoltzTraP2 interpolated the bands from 587 k-points that symmetry leaves distinct, and misses further points near the edges by about 1 meV.", "Each mass is that of one parabolic band with as many holes and the same conductivity or Seebeck coefficient.", "The values without an axis are for grains of all orientations side by side. In so low a symmetry the axes are the conductivity's principal ones, which are found anew at each doping and temperature.", "While one sign of carrier conducts, the coefficient depends on how the relaxation time changes with energy, and not on its length. The second set of values has scattering in proportion to the density of states, which in doped crystals missed measurements by more, nearly always falling short, and sometimes had the wrong sign.", "Doping only moves the Fermi level in the static crystal's bands, which is crude at 10²¹ per cm³. Phonon drag and polarons are left out, and whether the crystal can be so doped or so heated isn't calculated.", "The remaining notes are on the crystal's structure and ground state.", "The gap in r²SCAN is typically 20 to 30% too narrow, by our tests."], "structure": {"cell": {"a": 5.064, "b": 3.813, "c": 6.559, "beta": 107.84}, "sites": [["Hf", "2e", 0.1412, 0.25, 0.274], ["S", "2e", 0.7253, 0.25, 0.4321], ["S", "2e", 0.7335, 0.25, 0.9334]], "relaxed_in": "r²SCAN", "starting_structure": "a calculated one from the Alexandria database"}, "values": {"net_doping_per_cm3": [1e+18, 1e+19, 1e+20, 1e+21], "seebeck_coefficient_microvolt_per_K": {"300 K": [522, 327, 157, 77], "600 K": [655, 458, 271, 130], "900 K": [732, 535, 341, 170]}, "seebeck_coefficient_with_scattering_by_density_of_states_microvolt_per_K": {"300 K": [448, 254, 85, 17], "600 K": [556, 359, 173, 51], "900 K": [626, 430, 238, 87]}, "seebeck_coefficient_by_axis_microvolt_per_K": {"best conducting": {"300 K": [521, 326, 154, 62], "600 K": [643, 446, 258, 119], "900 K": [720, 522, 328, 162]}, "second": {"300 K": [512, 316, 149, 101], "600 K": [670, 474, 293, 146], "900 K": [752, 555, 361, 179]}, "third": {"300 K": [542, 347, 175, 68], "600 K": [661, 463, 270, 126], "900 K": [727, 530, 336, 170]}}, "conductivity_over_relaxation_time_1e18_per_ohm_m_s": {"300 K": [0.037, 0.36, 3.3, 26], "600 K": [0.03, 0.3, 2.9, 25], "900 K": [0.026, 0.26, 2.6, 23]}, "conductivity_over_relaxation_time_by_axis_1e18_per_ohm_m_s": {"best conducting": {"300 K": [0.056, 0.56, 5.0, 35], "600 K": [0.044, 0.43, 4.1, 32], "900 K": [0.036, 0.36, 3.5, 30]}, "second": {"300 K": [0.033, 0.33, 2.8, 28], "600 K": [0.027, 0.27, 2.6, 28], "900 K": [0.026, 0.26, 2.6, 25]}, "third": {"300 K": [0.021, 0.21, 2.0, 17], "600 K": [0.02, 0.2, 1.9, 16], "900 K": [0.017, 0.17, 1.7, 15]}}, "undoped_seebeck_coefficient_microvolt_per_K": {"900 K": -199}, "undoped_seebeck_coefficient_with_scattering_by_density_of_states_microvolt_per_K": {"900 K": -630}, "undoped_seebeck_coefficient_by_axis_microvolt_per_K": {"best conducting": {"900 K": -537}, "second": {"900 K": 305}, "third": {"900 K": 49}}, "undoped_conductivity_over_relaxation_time_1e18_per_ohm_m_s": {"900 K": 0.00095}, "undoped_conductivity_over_relaxation_time_by_axis_1e18_per_ohm_m_s": {"best conducting": {"900 K": 0.0016}, "second": {"900 K": 0.00078}, "third": {"900 K": 0.00052}}, "undoped_carriers_of_each_sign_per_cm3": {"900 K": 1.4e+16}, "fermi_level_below_the_valence_band_top_eV": {"300 K": [-0.09, -0.03, 0.05, 0.2], "600 K": [-0.25, -0.13, 0.0, 0.17], "900 K": [-0.44, -0.26, -0.08, 0.14]}, "conductivity_mass_in_electron_masses": {"300 K": [0.77, 0.77, 0.85, 1.1], "600 K": [0.93, 0.94, 0.97, 1.1], "900 K": [1.1, 1.1, 1.1, 1.2]}, "seebeck_mass_in_electron_masses": {"300 K": [1.2, 1.3, 1.4, 2.7], "600 K": [1.7, 1.8, 1.9, 2.5], "900 K": [2.1, 2.1, 2.2, 2.5]}, "highest_power_factor_over_relaxation_time_1e10_W_per_m_K2_s": {"300 K": 16, "600 K": 43, "900 K": 67}, "doping_at_that_power_factor_per_cm3": {"300 K": 1e+21, "600 K": 1e+21, "900 K": 1e+21}, "seebeck_coefficient_at_that_power_factor_microvolt_per_K": {"300 K": 77, "600 K": 130, "900 K": 170}, "with_a_coefficient_of_at_least_100_microvolt_per_K": {"highest_power_factor_over_relaxation_time_1e10_W_per_m_K2_s": {"300 K": 10}, "doping_at_that_power_factor_per_cm3": {"300 K": 3e+20}, "seebeck_coefficient_at_that_power_factor_microvolt_per_K": {"300 K": 101}}, "gap_of_these_bands_eV": 1.47}, "ground_state": {"method": "r²SCAN", "program": "dft", "energy_above_hull_meV_per_atom": 80, "magnetic_order": "none"}, "notes_on_the_results": {"notes": ["The bands have a gap of 1.47 eV, against a gap of 1.46 eV without spin–orbit coupling.", "Within 0.3 eV of their top, the valence bands have maxima at a point near k = (0.14, 0, −0.45) (2 valleys), at Γ (one valley, 0.10 eV lower) and at a point near k = (0.42, 0, −0.07) (2 valleys, 0.20 eV lower). Here k is in the reciprocal axes of the conventional cell. Valleys with a barrier of under 15 meV between them count as one.", "The undoped values hang on the gap, and the coefficient above all on the assumption that electrons and holes have the same relaxation time. At 900 K they hold only for a perfect crystal, since a real one's defects can outnumber so few carriers. At 300 and 600 K the gap is too wide for the sums to give them.", "The highest power factor is sought among the dopings of 10¹⁷ to 10²¹ per cm³ that give the coefficient the carriers' own sign, and leave the Fermi level within 0.5 eV of the gap. At 300, 600 and 900 K it is still rising at one of those limits. At 300 K its coefficient is under 100 μV/K in size, so the carriers' own conduction of heat would leave a poor thermoelectric.", "The remaining notes are on the crystal's structure and ground state.", "The crystal lies 80 meV per atom above another structure of this formula, one from the Materials Project in space group P-3m1."]}, "run_times": {"this_property": ["r²SCAN+SOC single point with band energies, 3 runs (6 atoms, 72 k-points): from 10 s (bands at 98 k-points) to 20 s (bands at 302 k-points) on 16 vCPUs (AMD EPYC), summing to 46 s.", "BoltzTraP2, band interpolation and Boltzmann transport (6 atoms, 8 bands, 587 irreducible k-points): 9 s on 4 vCPUs (AMD EPYC).", "BoltzTraP2, band interpolation and search for valleys (6 atoms, 8 bands, 587 irreducible k-points): 6 s on 4 vCPUs (AMD EPYC).", "Together these used 13 vCPU-minutes."]}}